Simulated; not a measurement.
{"formula": "SrAg2SnSe3S", "space_group": "P1", "property": "spin–orbit splittings at the band edges", "method": {"name": "r²SCAN with spin–orbit coupling", "program": "dft", "known_error": "In our tests on 11 semiconductors with no atom heavier than tellurium, r²SCAN's split-off energies were typically 5% under the measured ones (in Carrier and Wei, arXiv:cond-mat/0403409), while its gaps are usually too narrow, and its spin splittings have had only one test against measurement (Sakano et al., arXiv:1205.3005)."}, "notes": ["The bands, and so the gap, were made self-consistent with spin–orbit coupling, with no atom moved.", "Coordinates of k are in the reciprocal axes of the conventional cell.", "The remaining notes are on the crystal's structure and ground state.", "r²SCAN+rVV10 puts Cu's and Ag's filled d levels too high, so such a compound's gap is typically 0.6 to 1.1 eV too narrow, and can close."], "caution": "Some of these results are doubtful; see the notes after them.", "values": {"r²SCAN_gap_without_the_coupling_eV": 0.28, "r²SCAN_gap_with_the_coupling_eV": 0.28, "valence_top_at": "zone-boundary point k = (−0.5, 0.5, 0.5)", "conduction_bottom_at": "Γ", "valence_spin_splitting_meV": 0, "valence_spin_splitting_coefficient_α_eV_Å": "under 0.05", "conduction_spin_splitting_meV": 0, "conduction_spin_splitting_coefficient_α_eV_Å": 0.12}, "structure": {"cell": {"a": 6.435, "b": 6.463, "c": 6.484, "alpha": 104.26, "beta": 111.33, "gamma": 113.18}, "sites": [["Ag", "1a", 0, 0, 0], ["Ag", "1a", 0.0037, 0.6145, 0.647], ["Sr", "1a", 0.5048, 0.8215, 0.3325], ["Sn", "1a", 0.4916, 0.3194, 0.8288], ["Se", "1a", 0.4995, 0.9376, 0.854], ["Se", "1a", 0.5004, 0.3449, 0.4483], ["Se", "1a", 0.9067, 0.7069, 0.2103], ["S", "1a", 0.1046, 0.2967, 0.8168]], "relaxed_in": "r²SCAN+rVV10", "starting_structure": "a calculated one from the Open Quantum Materials Database"}, "ground_state": {"method": "r²SCAN+rVV10", "program": "dft", "energy_above_hull_meV_per_atom": 19, "magnetic_order": "none"}, "notes_on_the_results": {"notes": ["r²SCAN's gap with the coupling, 0.28 eV, is well under HSE06's with spin–orbit coupling, 0.72, which can make the spin splittings many times too large.", "Without the coupling, neither edge is a threefold level that lies clear of the other bands, so no split-off energy is given.", "Spins at the valence edge: the band's two branches lie within 1 meV of each other. Near the zone-boundary point k = (−0.5, 0.5, 0.5) they have no splitting that is linear in k, or one with a coefficient under 0.05 eV Å. The fit gives about 0.038, which is too small to be resolved here.", "Spins at the conduction edge: the band's two branches lie within 1 meV of each other. Near Γ they part by 2αk, with a linear coefficient α of 0.12 eV Å roughly along [3 3 1], 0.06 roughly along [1 1 3], and next to nothing at right angles to both. The spins mix Rashba's pattern with a radial one. Their component along any one axis makes up at most 78% of their squared length, with each direction of k weighted by its splitting squared. Rashba's pattern makes up 85% of the spins' squared length, with the same weights."]}, "run_times": {"this_property": ["r²SCAN single point (8 atoms, 4×4×4 k-mesh): 19 s on 4 vCPUs (AMD EPYC).", "r²SCAN single point (8 atoms, 6×6×6 k-mesh): 16 s on 16 vCPUs (AMD EPYC).", "r²SCAN single point with band energies (8 atoms, 5×5×5 k-mesh, bands at 373 k-points): 28 s on 16 vCPUs (AMD EPYC).", "r²SCAN single point with band energies (8 atoms, 5×5×5 k-mesh, bands at 30 k-points): 38 s on 4 vCPUs (AMD EPYC).", "r²SCAN+SOC single point with band energies (8 atoms, 96 k-points, with a search for the band edges over many further k-points): 59 s on 16 vCPUs (AMD EPYC).", "Together these used 31 vCPU-minutes."]}}